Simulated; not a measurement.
{"formula": "Ba2BiRuO6", "space_group": "P6_3/mmc", "property": "Bader charges", "method": {"name": "r²SCAN, with Bader's analysis of the density", "program": "our DFT code", "known_error": "In our tests on over 100 crystals, our DFT code's and VASP's mean charges of an element differed by 0.01 e in the median, and by about 0.3 e at most, in perchlorates, where our DFT code's match a calculation with all the electrons."}, "notes": ["Sites are numbered by element in the order of the structure's list, and are given only where an element's atoms differ by 0.05 e or more.", "A Bader charge is not an oxidation state: in a salt it's usually smaller, and in an alloy it also counts how the atoms share the space.", "Our own script averages the atoms' charges, and gives any maximum of the density on a bond between two like atoms of a non-metal or metalloid to those atoms.", "The values leave out spin–orbit coupling.", "The remaining notes are on the crystal's structure and ground state.", "A real form can lie above another if it is made at high pressure or temperature. DFT can also misrank two forms, as r²SCAN puts rutile above anatase, and hcp Co above bcc.", "The magnetic orders were compared without spin–orbit coupling, which is strong on Ru, and can change which is lowest.", "r²SCAN can choose the wrong magnetic order, or give one to a crystal that really has none."], "caution": "The crystal's structure or ground state is in some doubt; see the notes after the results.", "values": {"mean_charges_e": {"Ba": 1.63, "Bi": 1.98, "Ru": 2.01, "O": -1.21}, "charges_of_unlike_sites_e": {"O1": -1.34, "O2": -1.19, "O3": -1.15}, "mean_basin_volumes_Å3": {"Ba": 24.6, "Bi": 16.2, "Ru": 9.7, "O": 14.3}}, "structure": {"cell": {"a": 6.074, "c": 20.141}, "sites": [["Ba", "2a", 0, 0, 0], ["Ba", "2c", "1/3", "2/3", 0.25], ["Ba", "4f", "1/3", "2/3", 0.643], ["Bi", "4f", "1/3", "2/3", 0.0613], ["Ru", "4e", 0, 0, 0.1859], ["O", "6g", 0.5, 0, 0], ["O", "6h", 0.8468, 0.6936, 0.25], ["O", "12k", 0.1506, 0.3012, 0.1354]], "relaxed_in": "r²SCAN", "starting_structure": "a calculated one from the Materials Project"}, "ground_state": {"method": "r²SCAN", "program": "our DFT code", "energy_above_hull_meV_per_atom": 26, "magnetic_order": "antiferromagnetic"}, "notes_on_the_results": {"notes": ["The remaining notes are on the crystal's structure and ground state.", "The crystal lies 26 meV per atom above another structure of this formula, one from our own calculations in space group R-3.", "The ground state's band edges weren't searched for again with spin–orbit coupling, so its gap with that may be too wide.", "Without a U, the gap in r²SCAN of a compound with moments on an open d shell can be several times too narrow."]}, "run_times": {"this_property": ["Our DFT code, r²SCAN single point with Bader charges (80 atoms, 36 k-points, spin-polarised): 3.0 min on 16 vCPUs (AMD EPYC)."]}}